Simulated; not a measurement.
{"formula": "AgCuHgGeS4", "space_group": "I-4", "property": "Raman spectrum", "method": {"name": "harmonic modes at Γ, from force constants, Born charges and Raman tensors by perturbation theory in r²SCAN, with Placzek's formula for a powder's areas at 532 nm and 300 K, off resonance", "program": "The DFT code, with our own scripts for the modes, their symmetries and their areas", "known_error": "In our tests on 40 insulators, half of 110 measured Raman lines were met within 1.4%, and nine in ten within 7%."}, "notes": ["Strongest means of largest area. Widths aren't calculated, and a narrow line may stand taller.", "Only a few kinds of bond are examined in naming a mode's motion, so it may also stretch others.", "The values leave out spin–orbit coupling.", "The remaining notes are on the crystal's structure and ground state.", "r²SCAN puts Cu's and Ag's filled d levels too high, so such a compound's gap is typically 0.6 to 1.1 eV too narrow, and can close."], "caution": "Some of these results are doubtful; see the notes after them.", "structure": {"cell": {"a": 5.632, "c": 10.804}, "sites": [["Ag", "2a", 0, 0, 0], ["Cu", "2b", 0, 0, 0.5], ["Hg", "2c", 0, 0.5, 0.25], ["Ge", "2d", 0, 0.5, 0.75], ["S", "8g", 0.2051, 0.2579, 0.6237]], "relaxed_in": "r²SCAN", "starting_structure": "a calculated one from the Open Quantum Materials Database"}, "values": {"lines_allowed_by_symmetry": 15, "strongest_line_cm-1": null, "strongest_line_percent_of_area": null, "strongest_line_efficiency_1e-9_per_cm_per_sr": null, "total_efficiency_1e-9_per_cm_per_sr": null, "lines": [{"frequency_cm-1": 32, "symmetry": "E", "area_percent_of_strongest": null, "kinetic_energy_and_motion": "Hg 45%, Ag 35%"}, {"frequency_cm-1": 45, "symmetry": "B", "area_percent_of_strongest": null, "kinetic_energy_and_motion": "Hg 60%, Ge 17%"}, {"frequency_cm-1": 55, "symmetry": "B", "area_percent_of_strongest": null, "kinetic_energy_and_motion": "Ag 53%, Cu 29%"}, {"frequency_cm-1": 87, "symmetry": "E", "area_percent_of_strongest": null, "kinetic_energy_and_motion": "Cu 37%, Ag 30%, Ge 17%"}, {"frequency_cm-1": 135, "symmetry": "E", "area_percent_of_strongest": null, "kinetic_energy_and_motion": "Cu 32%, Ge 28%, S 20%"}, {"frequency_cm-1": 143, "symmetry": "B", "area_percent_of_strongest": null, "kinetic_energy_and_motion": "Cu 51%, S 19%, Ge 17%"}, {"frequency_cm-1": 227, "symmetry": "E", "area_percent_of_strongest": null, "kinetic_energy_and_motion": "S 81%"}, {"frequency_cm-1": 243, "symmetry": "B", "area_percent_of_strongest": null, "kinetic_energy_and_motion": "S 79%, Ge 16%"}, {"frequency_cm-1": 250, "symmetry": "E", "area_percent_of_strongest": null, "kinetic_energy_and_motion": "S 80%; stretches Cu–S"}, {"frequency_cm-1": 254, "symmetry": "A", "area_percent_of_strongest": null, "kinetic_energy_and_motion": "S 100%"}, {"frequency_cm-1": 274, "symmetry": "A", "area_percent_of_strongest": null, "kinetic_energy_and_motion": "S 100%"}, {"frequency_cm-1": 292, "symmetry": "B", "area_percent_of_strongest": null, "kinetic_energy_and_motion": "S 91%; stretches Cu–S"}, {"frequency_cm-1": 337, "symmetry": "A", "area_percent_of_strongest": null, "kinetic_energy_and_motion": "S 100%; stretches Ge–S"}, {"frequency_cm-1": 349, "symmetry": "E", "area_percent_of_strongest": null, "kinetic_energy_and_motion": "S 73%, Ge 27%; stretches Ge–S"}, {"frequency_cm-1": 366, "symmetry": "B", "area_percent_of_strongest": null, "kinetic_energy_and_motion": "S 69%, Ge 30%; stretches Ge–S"}], "optical_modes_by_where_symmetry_allows_them": {"Raman": "3A", "Raman and infrared": "6B + 6E"}, "mean_electronic_permittivity": null}, "ground_state": {"method": "r²SCAN", "program": "dft", "energy_above_hull_meV_per_atom": 6, "magnetic_order": "none"}, "notes_on_the_results": {"notes": ["In r²SCAN the crystal has almost no gap, so any laser would be in resonance.", "In r²SCAN the least direct gap is only 0.28 eV, under our limit of 0.3 eV, below which the response to a field may not be converged.", "In r²SCAN the least direct gap is only 0.28 eV, under our limit of 0.7 eV, below which a response of third order depends strongly on the gap, and may not be converged. So the lines' areas, the permittivity and any longitudinal frequency are unsettled, and nothing that rests on them counts as a value.", "Its lines under 50 cm⁻¹ aren't counted among the strongest, in the shares or in the efficiencies. They lie close to the laser's own line, and their areas go nearly as the inverse square of an unsure frequency. As calculated, and in percent of the strongest line above 50 cm⁻¹, those areas are 3 at 32 and 18 at 45 cm⁻¹.", "By the unsettled areas, the line of largest area above 50 cm⁻¹, at 337 cm⁻¹ and of symmetry A, has an efficiency of 46956 × 10⁻⁹ per cm and steradian, and 46% of the area of all the transverse lines above 50 cm⁻¹. Together, they have 102362 × 10⁻⁹ per cm and steradian.", "In the vibration at 337 cm⁻¹, with the largest move of an atom taken as 0.1 Å, the first-order changes of length include +0.10 Å for Ge–S (2.25 Å long), −0.06 Å for Cu–S (2.29 Å long), −0.02 Å for Ag–S (2.53 Å long) and −0.03 Å for Hg–S (2.59 Å long).", "With a least direct gap of only 0.28 eV in r²SCAN, the Raman strengths are rough, and in our test a gap of 1.2 eV gave ZnO the wrong strongest line. They grow fast as a gap narrows, so any error in the gap shows in them, and a laser of 2.33 eV that is near the real gap, or above it, gives other strengths, by resonance.", "Polar modes are given at their transverse frequencies, with only the Raman area that is scattered within about 15 cm⁻¹ of those. Their longitudinal and oblique waves scatter at other frequencies, up to 374 cm⁻¹, and are left out of the lines, the total and the shares.", "A separate calculation of its harmonic spectrum, by frozen waves, found no imaginary mode at its own wavevectors."]}, "run_times": {"this_property": ["r²SCAN DFPT Γ-point phonons with their ground state, 2 runs (8 atoms): 30 s (245 k-points) and 82 s (864 k-points) on 16 vCPUs (AMD EPYC).", "r²SCAN DFPT Γ-point phonons, permittivity and Born charges with their ground state (8 atoms, 245 k-points, 11×11×11 k-mesh for the density and further k-points of its own for the field's response): 57 s on 16 vCPUs (AMD EPYC).", "r²SCAN DFPT Raman tensors and χ⁽²⁾ with their ground state (8 atoms, 4×4×4 k-mesh, 8×8×8 k-mesh for the density and further k-points of its own for the field's response): 9.9 min on 16 vCPUs (AMD EPYC).", "Together these used 3.4 vCPU-hours."]}}